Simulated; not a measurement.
{"formula": "Ni2Pd4Pt3", "space_group": "C2/m", "property": "magnetocrystalline anisotropy and orbital moments", "method": {"name": "r²SCAN with spin–orbit coupling, in the projected form, by second variation, summed by tetrahedra, without the spins' canting", "program": "dft", "known_error": "On 20 ferromagnetic metals in our tests, given their measured structures and orders, it had the measured easy direction for 16 and the anisotropy constant within a factor of two for 10, but another order can reverse its sign. r²SCAN has no unique form for spins that can tilt. On 60 random magnets with small cells, in the DFT code but with smearing, older PAW data and coarser k-meshes, the spin–orbit part in its multicollinear form, which we trust less, differed from the projected form's by a median of 21%, and had the other sign for 6."}, "notes": ["The anisotropy field is 2K/M, the magnetic hardness is √(K/μ₀M²), and the bound on the energy product is for a coercivity as large as that field.", "With so heavy an element, second variation can be a third off a self-consistent result.", "The anisotropy is for 0 K, and includes the dipolar energy. We haven't tested the orbital moments against measurements.", "An element's sites are numbered as they come in the structure.", "The remaining notes are on the crystal's structure and ground state.", "r²SCAN can give a metal moments that are too large, or that the real one lacks, and can choose the wrong order."], "structure": {"cell": {"a": 11.656, "b": 3.862, "c": 6.057, "beta": 109.11}, "sites": [["Ni", "4i", 0.3339, 0, 0.0017], ["Pd", "4i", 0.2215, 0, 0.3241], ["Pd", "4i", 0.4466, 0, 0.6713], ["Pt", "2a", 0, 0, 0], ["Pt", "4i", 0.118, 0, 0.6872]], "relaxed_in": "r²SCAN", "starting_structure": "a calculated one from the Alexandria database"}, "values": {"anisotropy_constant_MJ_per_m3": 0.97, "anisotropy_energy_meV_per_magnetic_atom": 0.39, "easy_axis": "b", "hard_axis": "[−0.26 0 1]", "direction_is_clear_of_the_k_point_error": true, "anisotropy_field_T": 6.5, "magnetic_hardness_parameter": 2.93, "bound_on_the_energy_product_kJ_per_m3": 28, "spin_magnetisation_T": 0.38, "orbital_moments_μB": {"spins along b": {"Ni": 0.043, "Pd1": 0.007, "Pd2": 0.008, "Pt1": 0.111, "Pt2": 0.099}, "spins along [0.73 0 1]": {"Ni": 0.04, "Pd1": 0.016, "Pd2": 0.003, "Pt1": 0.098, "Pt2": 0.098}}}, "ground_state": {"method": "r²SCAN", "program": "dft", "energy_above_hull_meV_per_atom": 33, "magnetic_order": "ferromagnetic"}, "notes_on_the_results": {"notes": ["Spin–orbit coupling is added to the collinear state by second variation. In r²SCAN the spin moments within atomic spheres are Ni 1.19, Pd1 0.25, Pd2 0.24, Pt1 0.32, Pt2 0.35 μB. The magnetic atoms are taken to be those of Ni.", "The easiest direction is b. Spins along [0.73 0 1] cost 0.390 meV per magnetic atom more, and along [−0.26 0 1], the hardest, 2.977. The barrier between the first two is K = 0.97 MJ/m³, to within about 0.11 from the k-points and how they are summed.", "In meV per magnetic atom, the energy along [0.73 0 1] less that along b is made of +0.303 from spin–orbit coupling in second variation with smearing, +0.084 from removing the smearing and +0.002 from the dipolar fields between the atoms (without a sample's shape). Half the change in each element's spin–orbit energy is Ni −0.021, Pd +0.035, Pt +0.166. That splits what two elements cause together equally between them, and would add up to the first part if second order were exact. Here the shares add up to +0.180, which is far from it, so they are at best a rough guide to which element causes the anisotropy.", "Orbital moments are means over a site's atoms, projected on orthogonalised (Löwdin) atomic orbitals, in second variation, and positive where parallel to the atom's spin.", "The dipolar part is summed over the spin density of the run without spin–orbit coupling. It leaves out each atom's field on itself, taking an atom to be all the points that lie nearest to it.", "In its projected form, r²SCAN sees the spin density only along the direction that is being tested, so a tilt of the spins away from that direction has no exchange field. Symmetry lets the spins cant when they lie along some of these directions. The projected form leaves out the energy of that canting, which can exceed the whole anisotropy, and reverse its sign.", "The finest k-mesh has 7,776 points. The directions' energies are summed on it by tetrahedra, which have no smearing but converge more slowly with the k-mesh. The density, the spin and orbital moments and the elements' shares have a Gaussian smearing of 0.1 eV. The PAW data and the cutoff, of 627 eV, are the defaults of the DFT code."]}, "run_times": {"this_property": ["r²SCAN single point (9 atoms, 288 k-points, spin-polarised): 49 s on 8 vCPUs (Intel Xeon).", "NumPy and SciPy, dipolar sum over the spin density: 6 s on 8 vCPUs (Intel Xeon).", "r²SCAN single point with force-theorem magnetic anisotropy, continued from the converged state, 2 runs (9 atoms, 288 k-points, spin-polarised): 8.9 min (2,304-point k-mesh for the non-self-consistent bands) and 23 min (7,776-point k-mesh for the non-self-consistent bands) on 8 vCPUs (Intel Xeon).", "Together these used 4.4 vCPU-hours."]}}